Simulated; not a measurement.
{"material": "P-3m1 Ca(OH)₂(0001) on P4₂/mnm RuO₂(100)", "what": "A dielectric film's permittivity, and the inverse capacitance of its ideal interface, calculated in r²SCAN+rVV10", "check_against_measurements": "The interface capacitance from this method failed its check against measurements, so it is only an ideal, abrupt interface's and shouldn't be taken for a real device's. On six measured capacitors it did worse than guessing, being about 60 m²/F too low for two of amorphous Al₂O₃, for which sapphire stood in, and from 7 too low to 9 too high for the others. The permittivities were far better than guessing, but also missed the bars that were set beforehand: the static one through a few crystals with soft modes, and the electronic one narrowly.", "cell": {"method": "Both lattices are from r²SCAN+rVV10 in VASP, and the electrode is strained to fit the film. This is the pair's smallest fit, whose faces needn't be those that would grow. The learned potential PET-MAD, with D3's dispersion, relaxed 32 placings and chose the endings and how the two lie. r²SCAN+rVV10 in our DFT code then relaxed the stack to 0.01 eV/Å, within any symmetry that it nearly had, and with the electrode's last 3 Å held where that potential left it. The DFT runs have no spin. It wasn't searched for unstable modes, and nothing tests whether the two would react.", "film": {"bulk_lattice_lengths_A": [3.573, 3.573, 4.729], "atoms": 125, "thickness_between_outer_atoms_A": 23.2, "plane_at_the_interface_before_relaxing": "5 H"}, "electrode": {"bulk_lattice_lengths_A": [4.469, 4.469, 3.11], "atoms": 72, "thickness_between_outer_atoms_A": 13.1, "plane_at_the_interface_before_relaxing": "4 O", "strain_in_the_plane": "−0.1% and −0.5%"}, "shortest_distance_across": "1.53 Å, from the electrode's O to the film's H"}, "definitions": "The permittivity is along the film's normal. For a film of thickness t, 1/C per area is t/(ε ε₀) plus this one interface's inverse capacitance, and a capacitor's other interface adds its own. t counts from where the film would begin if all its atoms had the density of its middle, and each Å by which that plane is moved into the film adds 11.29/ε m²/F. A negative value only means that the film acts thinner than t. The added oxide thickness is the same quantity in Å of SiO₂. The electrode's imperfect screening is included. A small part of that, the Fermi level's rise within its bands, was worked out from its levels outside the program. Here t counts from -0.13 Å above the electrode's highest atom. Our DFT code's own output counts t from the input's dielectric_boundary, midway between the two sides, and lacks that small part, so it prints another value.", "with_relaxed_ions": {"method": "r²SCAN+rVV10, on 5×3 k-points with 0.15 eV of Gaussian smearing. A charged sheet over the film draws in 3×10¹² electrons per cm², and the values come from a straight line through the potential's change in the film. The ions relax in its field, at 0 K, with the film free along its normal and in shear but clamped in its plane. Constant forces cancel those that the first relaxation left.", "program": "Our DFT code (PAW, 500 eV)", "known_error": "The permittivity was a median of 4% from measurements at room temperature, on 39 crystals, but four of the five measured above 30 came out 18 to 110% too high. The inverse capacitance failed its check, and in trials on about 40 stacks a thicker film, a tighter relaxation or an electrode's finer k-mesh moved it by up to 0.8 m²/F, but for one that then fell into another structure.", "warnings": ["Some of these results are doubtful; see the notes after them."], "errors_from_the_lines_bend_and_any_leak_alone": {"permittivity": 0.09, "inverse_capacitance_m2_per_F": 0.6}, "static_permittivity": 4.34, "inverse_interface_capacitance_m2_per_F": -5.0, "added_oxide_thickness_A": -1.7, "notes_on_the_results": {"warnings": ["The gate stack's results may be inaccurate because the permittivity varies by 2.1% near the middle of the film. Use a thicker film of one material."]}}, "with_frozen_ions": {"method": "r²SCAN+rVV10, on 5×3 k-points with 0.15 eV of Gaussian smearing. A charged sheet over the film draws in 3×10¹² electrons per cm², and the values come from a straight line through the potential's change in the film. The ions are frozen.", "program": "Our DFT code (PAW, 500 eV)", "known_error": "The permittivity was 5% too high on average, against 36 measured crystals. This inverse capacitance wasn't compared with measurements. A k-mesh twice as fine moved it by up to 0.3 m²/F on ten electrodes. VASP repeated it within 0.5 on five of the six stacks that had a value in both codes.", "errors_from_the_lines_bend_and_any_leak_alone": {"permittivity": 0.008, "inverse_capacitance_m2_per_F": 0.2}, "electronic_permittivity": 2.49, "inverse_interface_capacitance_m2_per_F": -2.0, "added_oxide_thickness_A": -0.7}, "bulk_crystal": {"method": "The dielectric response of the film's bulk crystal in r²SCAN+rVV10, along the film's normal, at 0 K and in a fixed cell", "program": "our DFT code", "known_error": "Against measurements, the electronic value was 5% too high on average (41 crystals). The static one was a median of 5% off (43), but up to 60% too high where a mode is soft, and over three times too high in rutile.", "warnings": ["Some of these results are doubtful; see the notes after them."], "pressure_at_this_lattice_GPa": 0.1, "static_permittivity": 4.34, "electronic_permittivity": 2.49, "notes_on_the_results": {"warnings": ["The static dielectric tensor may be off by 0.2% because a polar mode is soft. Rerun with .accuracy('high') and without any SCF tolerance, then compare the two tensors."]}}, "structure": {"about": "As relaxed above. The first 125 atoms are the film's.", "cell_in_the_plane_A": [[0.0, 6.188], [-8.932, -3.094]], "symbols": "H O Ca O H H O Ca O H H O Ca O H H O Ca O H H O Ca O H H O Ca O H H O Ca O H H O Ca O H H O Ca O H H O Ca O H H O Ca O H H O Ca O H H O Ca O H H O Ca O H H O Ca O H H O Ca O H H O Ca O H H O Ca O H H O Ca O H H O Ca O H H O Ca O H H O Ca O H H O Ca O H H O Ca O H H O Ca O H O Ru O O Ru O O Ru O O Ru O O Ru O O Ru O O Ru O O Ru O O Ru O O Ru O O Ru O O Ru O O Ru O O Ru O O Ru O O Ru O O Ru O O Ru O O Ru O O Ru O O Ru O O Ru O O Ru O O Ru O", "positions_A": "-7.18 0.30 42.42; -7.18 0.30 41.47; -8.97 -0.73 40.33; -8.97 1.33 39.19; -8.96 1.33 38.22; -7.17 0.29 37.67; -7.18 0.30 36.71; -8.97 -0.73 35.57; -8.97 1.33 34.43; -8.94 1.32 33.46; -7.14 0.29 32.91; -7.18 0.30 31.95; -8.97 -0.73 30.82; -8.97 1.33 29.67; -8.89 1.29 28.71; -7.07 0.31 28.14; -7.18 0.31 27.19; -8.98 -0.73 26.09; -8.98 1.32 24.87; -8.62 1.23 23.98; -6.72 0.70 23.07; -7.10 0.55 22.20; -9.04 -0.60 21.61; -8.65 1.01 19.80; -7.91 0.47 19.45; -3.61 0.29 42.42; -3.61 0.30 41.47; -5.40 -0.73 40.33; -5.40 1.33 39.19; -5.39 1.34 38.23; -3.61 0.28 37.67; -3.61 0.29 36.71; -5.40 -0.73 35.56; -5.40 1.33 34.43; -5.38 1.35 33.46; -3.61 0.26 32.91; -3.61 0.29 31.95; -5.40 -0.73 30.80; -5.40 1.33 29.67; -5.34 1.39 28.71; -3.64 0.21 28.15; -3.63 0.29 27.19; -5.41 -0.73 26.00; -5.41 1.36 24.89; -5.04 1.21 24.01; -3.79 -0.17 23.46; -3.86 0.28 22.60; -5.37 -0.62 21.10; -4.19 0.97 19.79; -3.40 0.53 19.44; -5.40 3.40 42.43; -5.40 3.39 41.47; -7.18 2.36 40.33; -7.18 -1.77 39.19; -7.20 -1.77 38.22; -5.41 3.40 37.67; -5.40 3.39 36.71; -7.19 2.36 35.57; -7.18 -1.77 34.42; -7.22 -1.77 33.46; -5.43 3.42 32.92; -5.40 3.40 31.95; -7.19 2.36 30.81; -7.18 -1.77 29.66; -7.28 -1.76 28.70; -5.50 3.47 28.15; -5.42 3.41 27.19; -7.17 2.37 26.04; -7.22 -1.76 24.90; -7.44 -1.75 23.96; -5.94 3.59 23.15; -5.75 3.58 22.20; -7.43 2.56 20.92; -8.46 -1.92 19.69; -7.71 -1.43 19.27; -8.97 -2.80 42.42; -8.97 -2.80 41.47; -10.76 2.36 40.33; -10.76 -1.77 39.19; -1.84 1.34 38.23; -8.99 -2.80 37.67; -8.97 -2.80 36.71; -1.83 -0.73 35.56; -1.83 1.33 34.43; -1.85 1.35 33.46; -9.01 -2.81 32.91; -8.97 -2.80 31.95; -1.83 -0.73 30.80; -1.83 1.33 29.68; -1.86 1.36 28.71; -9.01 -2.86 28.16; -8.96 -2.81 27.20; -1.83 -0.72 26.05; -1.84 1.35 24.97; -10.82 -1.75 24.00; -8.96 -3.12 23.38; -8.96 -2.82 22.46; -1.98 5.63 21.29; -1.96 1.59 21.01; -1.97 1.94 20.10; -10.76 0.30 42.43; -10.76 0.30 41.47; -3.61 2.36 40.34; -3.61 4.42 39.19; -3.61 4.41 38.22; -1.82 3.40 37.67; -1.83 3.39 36.71; -3.61 2.36 35.57; -3.61 4.42 34.42; -3.61 4.40 33.46; -1.80 3.42 32.92; -1.83 3.40 31.96; -3.61 2.36 30.82; -3.61 4.42 29.67; -3.62 4.36 28.70; -1.77 3.46 28.18; -1.82 3.41 27.22; -3.62 2.37 26.10; -3.62 4.45 24.92; -3.37 4.20 24.02; -1.59 3.94 23.50; -10.88 0.65 22.63; -3.81 2.46 21.64; -3.95 4.17 19.91; -3.23 3.73 19.41; -8.20 1.12 6.00; -7.64 -0.43 6.94; -6.67 1.12 7.79; -8.93 -0.42 8.30; -0.86 4.22 9.18; -6.21 -0.43 10.05; -8.45 1.12 10.56; -7.58 -0.43 11.43; -6.70 1.12 12.28; 0.00 2.67 12.81; -0.88 4.22 13.67; -6.22 -0.43 14.51; -8.44 1.12 15.05; -7.55 -0.43 15.92; -6.66 1.12 16.75; -8.91 -0.41 17.30; -0.92 4.25 18.10; -6.35 -0.43 19.06; -3.74 1.12 6.00; -3.17 -0.43 6.94; -2.20 1.12 7.79; -4.46 -0.42 8.30; -5.33 1.12 9.18; -1.74 -0.43 10.05; -3.98 1.12 10.56; -3.10 -0.43 11.43; -2.22 1.12 12.29; -4.46 -0.43 12.80; -5.34 1.12 13.65; -1.77 -0.43 14.52; -4.01 1.12 15.05; -3.12 -0.42 15.90; -2.21 1.11 16.73; -4.42 -0.44 17.35; -5.39 1.10 18.16; -1.75 -0.40 19.02; -8.20 -1.98 6.00; -7.64 2.66 6.94; -6.67 -1.97 7.79; -8.93 2.67 8.30; -0.86 1.12 9.18; -6.21 2.67 10.05; -8.45 -1.97 10.56; -7.58 2.67 11.43; -6.70 -1.97 12.28; 0.01 5.76 12.81; -0.88 1.12 13.68; -6.22 2.67 14.51; -8.44 -1.97 15.05; -7.54 2.67 15.90; -6.65 -1.97 16.77; -8.86 2.67 17.30; -0.89 1.11 18.09; -6.12 2.66 19.04; -3.74 4.21 6.00; -3.17 2.66 6.94; -2.20 4.21 7.79; -4.46 2.67 8.30; -5.33 4.22 9.18; -1.74 2.67 10.04; -3.98 4.22 10.56; -3.10 2.67 11.43; -2.22 4.22 12.29; -4.46 2.67 12.79; -5.34 4.21 13.65; -1.76 2.67 14.53; -4.01 4.21 15.06; -3.13 2.67 15.92; -2.22 4.23 16.72; -4.45 2.64 17.37; -5.35 4.21 18.18; -1.81 2.70 18.78"}, "run_times": ["structure search with the learned potential PET-MAD and D3 (197 atoms): 418 s on 16 vCPUs (Intel Xeon).", "r²SCAN+rVV10 relaxation of the stack in our DFT code (197 atoms): 1,863 s on 32 vCPUs (AMD EPYC).", "r²SCAN+rVV10 gating of the stack with frozen ions in our DFT code (197 atoms): 638 s on 32 vCPUs (AMD EPYC).", "r²SCAN+rVV10 gating of the stack with relaxed ions in our DFT code (197 atoms): 2,200 s on 60 vCPUs (Intel Xeon).", "r²SCAN+rVV10 dielectric response of the bulk crystal in our DFT code (5 atoms): 19 s on 16 vCPUs (AMD EPYC)."]}